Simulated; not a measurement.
{"formula": "Fe2P", "space_group": "P-62m", "property": "phonon spectrum", "method": {"name": "harmonic phonons by finite displacements in r²SCAN", "program": "The DFT code for the forces and phonopy 4.13 for the interpolation, with our own scripts for the force constants and sums", "known_error": "In our tests on crystals that r²SCAN makes magnetic metals, the highest optical frequency at Γ, without any longitudinal shift, was typically 4% from the measured one and at worst 19% (12 crystals), but it gave a stable ferromagnet (hcp Co) a large imaginary mode in two programs."}, "notes": ["The force constants are from frozen waves at 6 distinct wavevectors, on a superlattice that is at least 11 Å across.", "The electrons are smeared by 0.15 eV, which weakens any anomaly that comes from the Fermi surface.", "The sums over the modes are given whether or not the crystal survives to each temperature, and leave out anharmonicity, thermal expansion, the electrons' part and the spins' part.", "The k-points can move a metal's low modes far: in our tests a denser mesh raised one by half in one metal, and made a large imaginary one real in another.", "An instability that the Fermi surface causes between the calculated wavevectors could be missed, as could a weak one to a uniform strain.", "The Debye temperature is that of a Debye spectrum with the same mean frequency, and can lie far from the usual one, which rests on the sound waves.", "The dispersion's lines are in the reciprocal axes of the conventional cell, and run from Γ up to the wave that doubles the primitive cell. A point with * is interpolated, which is least sure for the lowest branches, and can make a real mode imaginary.", "The remaining notes are on the crystal's structure and ground state.", "A real form can lie above another if it is made at high pressure or temperature. DFT can also misrank two forms, as r²SCAN puts rutile above anatase, and hcp Co above bcc.", "r²SCAN puts the magnetic metals Cr, Fe and Co too low in energy beside many of their compounds, so one that has been made can seem unstable, most of all where that element is among its competing phases.", "A non-collinear magnetic order, of which none was calculated, may be lower.", "r²SCAN can give a metal moments that are too large, or that the real one lacks, and can choose the wrong order."], "caution": "The crystal's structure or ground state is in some doubt; see the notes after the results.", "values": {"has_imaginary_modes": false, "highest_frequency_cm-1": 468, "optical_frequencies_at_gamma_cm-1": [136, 136, 145, 199, 202, 206, 206, 217, 217, 230, 230, 245, 245, 245, 287, 309, 333, 354, 354, 417, 417, 432, 432, 455], "frequencies_at_zone_boundary_cm-1": {"L": [61, 94, 107, 144, 149, 159, 161, 164, 187, 189, 196, 208, 213, 226, 229, 272, 277, 300, 303, 309, 348, 356, 365, 401, 422, 425, 466], "M": [114, 120, 128, 129, 138, 162, 174, 189, 200, 202, 202, 213, 222, 228, 236, 256, 268, 280, 296, 299, 339, 341, 401, 424, 424, 430, 453], "A": [139, 139, 141, 141, 141, 146, 148, 171, 171, 181, 181, 200, 200, 227, 247, 247, 274, 276, 293, 316, 350, 350, 376, 376, 440, 440, 458]}, "dispersion_cm-1": {"(ζ, 0, 0)": {"ζ = 0": [0, 0, 0, 136, 136, 145, 199, 202, 206, 206, 217, 217, 230, 230, 245, 245, 245, 287, 309, 333, 354, 354, 417, 417, 432, 432, 455], "ζ = 1/4*": [66, 68, 111, 132, 141, 156, 176, 194, 195, 202, 222, 223, 229, 230, 233, 242, 263, 286, 305, 312, 347, 349, 413, 420, 426, 431, 454], "ζ = 1/2": [114, 120, 128, 129, 138, 162, 174, 189, 200, 202, 202, 213, 222, 228, 236, 256, 268, 280, 296, 299, 339, 341, 401, 424, 424, 430, 453]}, "(ζ, ζ, 0)": {"ζ = 0": [0, 0, 0, 136, 136, 145, 199, 202, 206, 206, 217, 217, 230, 230, 245, 245, 245, 287, 309, 333, 354, 354, 417, 417, 432, 432, 455], "ζ = 1/3*": [118, 138, 138, 145, 145, 146, 163, 163, 193, 200, 223, 223, 228, 230, 230, 262, 262, 288, 289, 289, 339, 339, 397, 424, 424, 429, 453], "ζ = 1/2": [114, 120, 128, 129, 138, 162, 174, 189, 200, 202, 202, 213, 222, 228, 236, 256, 268, 280, 296, 299, 339, 341, 401, 424, 424, 430, 453]}, "(0, 0, ζ)": {"ζ = 0": [0, 0, 0, 136, 136, 145, 199, 202, 206, 206, 217, 217, 230, 230, 245, 245, 245, 287, 309, 333, 354, 354, 417, 417, 432, 432, 455], "ζ = 1/4": [96, 96, 144, 144, 144, 149, 180, 180, 195, 202, 202, 209, 219, 219, 249, 249, 277, 284, 285, 327, 350, 350, 403, 403, 436, 436, 461], "ζ = 1/2": [139, 139, 141, 141, 141, 146, 148, 171, 171, 181, 181, 200, 200, 227, 247, 247, 274, 276, 293, 316, 350, 350, 376, 376, 440, 440, 458]}}, "density_of_states": {"bin_width_cm-1": 25, "percent_of_modes": [0, 0, 1, 2, 6, 10, 9, 10, 10, 10, 4, 9, 4, 6, 2, 3, 6, 5, 4]}, "mean_frequency_cm-1": 253, "mean_frequency_by_element_cm-1": {"Fe": 218, "P": 325}, "debye_temperature_of_the_mean_frequency_K": 486, "widest_gap_cm-1": 13, "branch_groups": [{"branches": 22, "range_cm-1": [0, 356], "kinetic_energy_percent": {"Fe": 76, "P": 24}}, {"branches": 4, "range_cm-1": [365, 440], "kinetic_energy_percent": {"P": 73, "Fe": 27}}, {"branches": 1, "range_cm-1": [453, 468], "kinetic_energy_percent": {"P": 80, "Fe": 20}}], "zero_point_energy_meV_per_atom": 47.1, "vibrational_free_energy_meV_per_atom": {"50 K": 47, "100 K": 45, "200 K": 34, "298 K": 14, "600 K": -88, "1000 K": -282}, "vibrational_entropy_J_per_K_mol_atoms": {"50 K": 1.0, "100 K": 5.4, "200 K": 15.7, "298 K": 23.8, "600 K": 40.0, "1000 K": 52.5}, "isochoric_heat_capacity_J_per_K_mol_atoms": {"50 K": 3.0, "100 K": 10.5, "200 K": 18.8, "298 K": 21.8, "600 K": 24.1, "1000 K": 24.6}, "isochoric_specific_heat_at_298_K_J_per_g_K": 0.457, "mean_on_site_force_constant_N_per_m": {"Fe": 179, "P": 212}, "rms_displacement_along_one_axis_at_298_K_Å": {"Fe": 0.067, "P": 0.066}, "rms_displacement_along_one_axis_at_0_K_Å": {"Fe": 0.04, "P": 0.044}, "rms_displacement_by_axis_at_298_K_Å": {"Fe": {"c": 0.069, "perpendicular to c": 0.066}, "P": {"c": 0.066, "perpendicular to c": 0.066}}}, "measured": ["Measured: heat capacity 74.99 J/(mol K) (298 K).", "Measured: standard entropy 72.38 J/(mol K) (298 K).", "Measured: standard entropy 72.4 J/(mol K), or 24.1 J/(K·mol of atoms) (298 K).", "Measured: standard entropy 72.4 J/(mol K) (298 K)."], "structure": {"cell": {"a": 5.783, "c": 3.403}, "sites": [["Fe", "3f", 0.413, 0, 0], ["Fe", "3g", 0.7429, 0, 0.5], ["P", "1a", 0, 0, 0], ["P", "2d", "1/3", "2/3", 0.5]], "relaxed_in": "r²SCAN", "starting_structure": "a measured one from the Crystallography Open Database"}, "ground_state": {"method": "r²SCAN", "program": "dft", "energy_above_hull_meV_per_atom": 19, "magnetic_order": "ferromagnetic"}, "notes_on_the_results": {"notes": ["The zone's boundary is listed only where a wave doubles the cell. The softest mode there has 57% of its kinetic energy on Fe and 43% on P. P moves furthest.", "The forces are those of its calculated ferromagnetic order at 0 K.", "The remaining notes are on the crystal's structure and ground state.", "Another structure of this formula, one built by analogy with a form of Co₂P, in space group Pnma, lies 12 meV per atom below the crystal."]}, "run_times": {"this_property": ["r²SCAN single point, 40 runs (spin-polarised): from 20 s (9 atoms, 1,600 k-points) to 8.4 min (36 atoms, 400 k-points) on 16 vCPUs, summing to 2.5 h.", "phonopy, phonon spectrum and thermal properties from given force constants (9 atoms): 2 s on 4 vCPUs (AMD EPYC).", "phonopy, phonon density of states from given force constants (9 atoms): 2 s on 4 vCPUs (AMD EPYC).", "phonopy, phonon dispersion from given force constants (9 atoms): 1 s on 4 vCPUs (AMD EPYC).", "Together these used 40 vCPU-hours."]}}